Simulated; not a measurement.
{"material": "monolayer ZrNCl on Al(100)", "family": "contacts to monolayer semiconductors", "design": {"channel": "ZrNCl", "contact": "Al", "face": "(100)"}, "system": "monolayer ZrNCl on Al(100)", "channel": "ZrNCl", "contact": "Al", "contact_structure": "fcc", "contact_face": "(100)", "method": "One unstrained sheet on a slab of the contact, relaxed in r²SCAN+rVV10 by our DFT code, with 0.1 eV of Gaussian smearing, from a structure that the learned potential PET-MAD had chosen and relaxed. The free sheet's HSE06 band edges, with spin–orbit shifts from r²SCAN in VASP, are placed by the electrostatic potential at the sheet's innermost atoms. The values are the cells' weighted mean.", "check_against_measurements": {"summary": "Against published spectra of 18 monolayers on clean conductors (such as those of Bruix et al.), hole barriers were 0.20 eV off (root mean square, and 0.64 at worst), and the change from one channel to another 0.13 eV off, while three monolayer transistors' electron barriers (Xing et al. and Liu et al.) were 0.16 to 0.63 eV under the calculated ones. The change from one contact to another is much less sure: in those spectra it was 0.23 eV off, no better than predicting no change (0.20), and in devices, mostly of thicker flakes that were calculated as one sheet, it was 0.34 eV off against 0.42, a gain that rests on one laboratory's series, with only 5 of 14 large calculated changes measured at half their size or more. One more measured contact gave no result, as its relaxation didn't settle. A later comparison, with one spectrum each of MoSSe, WSSe, PtTe₂, phosphorene, arsenene and PbI₂ (such as that of Sakano et al.), was worse: their hole barriers were 0.38 eV off (0.73 for phosphorene), and a change of channel 0.41 eV, against 0.73 for predicting none. Beyond those, only the dichalcogenides of Mo and W, PtSe₂, InSe and GaSe were compared. The other properties, the metallic compounds and most of the other contacts weren't.", "properties": {"electron barrier": {"bar": "missed, with an error of 0.23 eV in a change of contact in spectra, against 0.20 for predicting no change, though it met the bar in devices and, over all the spectra, for a change of channel", "least_change_taken_as_resolved": "0.45 eV"}, "hole barrier": {"bar": "missed, with an error of 0.23 eV in a change of contact in spectra, against 0.20 for predicting no change, though it met the bar in devices and, over all the spectra, for a change of channel", "least_change_taken_as_resolved": "0.45 eV"}}, "failed": {"a barrier's change between two contacts, against spectra": "an error in a change of 0.23 eV, against a bar of 0.40 and 0.20 for predicting no change, though it beat that against devices"}}, "limits": "This is an ideal, clean and static contact to an undoped sheet, unlike a metal that is evaporated straight onto one. The free sheet's edges are moved rigidly, which leaves out the contact's screening of the gap and the mixing of their states. Barriers read from transistors can be far lower. Only pure Fe, Co and Ni have spin, and no charge density wave is looked for, though a contact's free top layer can relax into one. The sheet can shift one thin slab's work function by up to about 0.3 eV.", "definitions": "The electron barrier is the sheet's conduction edge less the Fermi level, and the hole barrier the Fermi level less its valence edge. The spacing is between the two facing planes of atoms. The work of separation parts the two without letting either relax.", "free_sheet": {"structure": "β", "lattice_A": [3.604, 3.604], "ionisation_energy_eV": 7.379, "electron_affinity_eV": 4.498}, "values": {"electron_barrier_eV": 0.229, "hole_barrier_eV": 2.652, "work_function_of_slab_underside_eV": 4.385, "vacuum_level_change_on_adding_sheet_eV": 0.38, "rigid_work_of_separation_J_per_m2": 0.248, "spacing_between_outer_planes_A": 3.561}, "cells": [{"contact_thickness": "5 planes", "contact_strains": [0.03, -0.0311], "area_A2": 134.96, "weight": 0.5, "values": {"electron_barrier_eV": 0.232, "hole_barrier_eV": 2.649, "work_function_of_slab_underside_eV": 4.422, "vacuum_level_change_on_adding_sheet_eV": 0.344, "rigid_work_of_separation_J_per_m2": 0.244, "spacing_between_outer_planes_A": 3.575}, "largest_force_eV_per_A": 0.005, "structure_from_learned_potential": {"cell_A": [[0.0, 6.242, 0.0], [-21.622, 0.0, 0.0], [0.0, 0.0, 31.845]], "symbols": ["Zr", "Zr", "N", "N", "Cl", "Cl", "Zr", "Zr", "N", "N", "Cl", "Cl", "Zr", "Zr", "N", "N", "Cl", "Cl", "Zr", "Zr", "N", "N", "Cl", "Cl", "Zr", "Zr", "N", "N", "Cl", "Cl", "Zr", "Zr", "N", "N", "Cl", "Cl", "Zr", "Zr", "N", "N", "Cl", "Cl", "Zr", "Zr", "N", "N", "Cl", "Cl", "Zr", "Zr", "N", "N", "Cl", "Cl", "Zr", "Zr", "N", "N", "Cl", "Cl", "Zr", "Zr", "N", "N", "Cl", "Cl", "Zr", "Zr", "N", "N", "Cl", "Cl", "Al", "Al", "Al", "Al", "Al", "Al", "Al", "Al", "Al", "Al", "Al", "Al", "Al", "Al", "Al", "Al", "Al", "Al", "Al", "Al", "Al", "Al", "Al", "Al", "Al", "Al", "Al", "Al", "Al", "Al", "Al", "Al", "Al", "Al", "Al", "Al", "Al", "Al", "Al", "Al", "Al", "Al", "Al", "Al", "Al", "Al", "Al", "Al", "Al", "Al", "Al", "Al", "Al", "Al", "Al", "Al", "Al", "Al", "Al", "Al", "Al", "Al", "Al", "Al", "Al", "Al", "Al", "Al", "Al", "Al", "Al", "Al", "Al", "Al", "Al", "Al", "Al", "Al", "Al", "Al", "Al", "Al", "Al", "Al", "Al"], "positions_A": [[-26.314, 3.839, 23.046], [-24.514, 4.878, 20.434], [-26.314, 3.837, 20.862], [-24.512, 4.878, 22.585], [-26.318, 5.918, 24.845], [-26.315, 5.92, 18.59], [-28.116, 6.96, 23.045], [-26.315, 8.0, 20.433], [-28.117, 6.959, 20.861], [-26.314, 7.998, 22.585], [-28.12, 9.04, 24.845], [-28.115, 9.039, 18.585], [-22.71, 3.84, 23.045], [-20.91, 4.879, 20.431], [-22.71, 3.839, 20.86], [-20.908, 4.879, 22.583], [-22.712, 5.919, 24.844], [-22.713, 5.921, 18.584], [-24.511, 6.96, 23.046], [-22.712, 8.0, 20.432], [-24.512, 6.959, 20.862], [-22.71, 7.999, 22.584], [-24.515, 9.039, 24.845], [-24.515, 9.043, 18.587], [-19.106, 3.84, 23.044], [-17.307, 4.88, 20.43], [-19.106, 3.838, 20.859], [-17.304, 4.879, 22.581], [-19.107, 5.919, 24.843], [-19.112, 5.918, 18.584], [-20.908, 6.961, 23.044], [-19.109, 8.0, 20.431], [-20.908, 6.959, 20.86], [-19.105, 7.999, 22.582], [-20.909, 9.04, 24.844], [-20.91, 9.037, 18.584], [-15.502, 3.842, 23.041], [-13.701, 4.881, 20.427], [-15.502, 3.841, 20.856], [-13.701, 4.881, 22.58], [-15.504, 5.921, 24.841], [-15.503, 5.923, 18.572], [-17.303, 6.961, 23.042], [-15.504, 8.002, 20.428], [-17.303, 6.96, 20.857], [-15.502, 8.002, 22.58], [-17.305, 9.041, 24.842], [-17.307, 9.042, 18.582], [-11.899, 3.841, 23.042], [-10.098, 4.88, 20.43], [-11.899, 3.84, 20.857], [-10.098, 4.879, 22.582], [-11.904, 5.92, 24.842], [-11.896, 5.925, 18.58], [-13.7, 6.962, 23.041], [-11.899, 8.002, 20.429], [-13.701, 6.962, 20.855], [-11.9, 8.0, 22.581], [-13.704, 9.042, 24.841], [-13.7, 9.047, 18.577], [-8.296, 3.84, 23.044], [-6.494, 4.879, 20.432], [-8.296, 3.839, 20.86], [-6.494, 4.878, 22.584], [-8.301, 5.919, 24.844], [-8.296, 5.921, 18.581], [-10.097, 6.961, 23.043], [-8.296, 8.001, 20.431], [-10.097, 6.96, 20.859], [-8.296, 8.0, 22.583], [-10.102, 9.04, 24.843], [-10.094, 9.044, 18.582], [-2.537, 5.138, 15.161], [-1.263, 2.568, 15.16], [0.016, 0.004, 15.175], [-5.073, 4.034, 15.167], [-3.809, 1.464, 15.167], [-8.903, 5.501, 15.181], [-7.629, 2.941, 15.169], [-6.352, 0.367, 15.16], [-11.44, 4.396, 15.161], [-10.165, 1.821, 15.176], [-15.254, 5.871, 15.181], [-13.988, 3.308, 15.18], [-12.716, 0.735, 15.162], [-17.799, 4.773, 15.157], [-16.522, 2.196, 15.17], [-20.338, 3.679, 15.177], [-19.072, 1.109, 15.165], [-1.908, 0.734, 13.127], [-0.636, 4.406, 13.127], [-20.986, 1.836, 13.127], [-4.452, 5.874, 13.127], [-3.18, 3.304, 13.127], [-8.267, 1.102, 13.127], [-6.995, 4.773, 13.127], [-5.723, 2.203, 13.127], [-10.811, 0.0, 13.127], [-9.539, 3.672, 13.127], [-14.627, 1.469, 13.127], [-13.355, 5.14, 13.127], [-12.083, 2.57, 13.127], [-17.17, 0.367, 13.127], [-15.898, 4.039, 13.127], [-19.714, 5.507, 13.127], [-18.442, 2.937, 13.127], [-1.272, 2.57, 11.088], [0.0, 0.0, 11.088], [-20.35, 3.672, 11.088], [-3.816, 1.469, 11.088], [-2.544, 5.14, 11.088], [-7.631, 2.937, 11.088], [-6.359, 0.367, 11.088], [-5.088, 4.039, 11.088], [-10.175, 1.836, 11.088], [-8.903, 5.507, 11.088], [-13.991, 3.304, 11.088], [-12.719, 0.734, 11.088], [-11.447, 4.406, 11.088], [-16.534, 2.203, 11.088], [-15.262, 5.874, 11.088], [-19.078, 1.102, 11.088], [-17.806, 4.773, 11.088], [-0.636, 4.406, 9.041], [-20.986, 1.836, 9.041], [-19.714, 5.507, 9.041], [-3.18, 3.304, 9.041], [-1.908, 0.734, 9.041], [-6.995, 4.773, 9.041], [-5.723, 2.203, 9.041], [-4.452, 5.874, 9.041], [-9.539, 3.672, 9.041], [-8.267, 1.102, 9.041], [-13.355, 5.14, 9.041], [-12.083, 2.57, 9.041], [-10.811, 0.0, 9.041], [-15.898, 4.039, 9.041], [-14.627, 1.469, 9.041], [-18.442, 2.937, 9.041], [-17.17, 0.367, 9.041], [0.0, 0.0, 7.0], [-20.35, 3.672, 7.0], [-19.078, 1.102, 7.0], [-2.544, 5.14, 7.0], [-1.272, 2.57, 7.0], [-6.359, 0.367, 7.0], [-5.088, 4.039, 7.0], [-3.816, 1.469, 7.0], [-8.903, 5.507, 7.0], [-7.631, 2.937, 7.0], [-12.719, 0.734, 7.0], [-11.447, 4.406, 7.0], [-10.175, 1.836, 7.0], [-15.262, 5.874, 7.0], [-13.991, 3.304, 7.0], [-17.806, 4.773, 7.0], [-16.534, 2.203, 7.0]]}, "structure_after_dft": {"cell_A": [[0.0, 6.242, 0.0], [-21.622, 0.0, 0.0], [0.0, 0.0, 31.845]], "symbols": ["Zr", "Zr", "N", "N", "Cl", "Cl", "Zr", "Zr", "N", "N", "Cl", "Cl", "Zr", "Zr", "N", "N", "Cl", "Cl", "Zr", "Zr", "N", "N", "Cl", "Cl", "Zr", "Zr", "N", "N", "Cl", "Cl", "Zr", "Zr", "N", "N", "Cl", "Cl", "Zr", "Zr", "N", "N", "Cl", "Cl", "Zr", "Zr", "N", "N", "Cl", "Cl", "Zr", "Zr", "N", "N", "Cl", "Cl", "Zr", "Zr", "N", "N", "Cl", "Cl", "Zr", "Zr", "N", "N", "Cl", "Cl", "Zr", "Zr", "N", "N", "Cl", "Cl", "Al", "Al", "Al", "Al", "Al", "Al", "Al", "Al", "Al", "Al", "Al", "Al", "Al", "Al", "Al", "Al", "Al", "Al", "Al", "Al", "Al", "Al", "Al", "Al", "Al", "Al", "Al", "Al", "Al", "Al", "Al", "Al", "Al", "Al", "Al", "Al", "Al", "Al", "Al", "Al", "Al", "Al", "Al", "Al", "Al", "Al", "Al", "Al", "Al", "Al", "Al", "Al", "Al", "Al", "Al", "Al", "Al", "Al", "Al", "Al", "Al", "Al", "Al", "Al", "Al", "Al", "Al", "Al", "Al", "Al", "Al", "Al", "Al", "Al", "Al", "Al", "Al", "Al", "Al", "Al", "Al", "Al", "Al", "Al", "Al"], "positions_A": [[-26.311, 3.837, 23.104], [-24.509, 4.878, 20.488], [-26.311, 3.837, 20.932], [-24.509, 4.878, 22.651], [-26.311, 5.918, 24.908], [-26.31, 5.918, 18.669], [-28.113, 6.958, 23.103], [-26.31, 7.998, 20.487], [-28.112, 6.958, 20.932], [-26.311, 7.998, 22.651], [-28.113, 9.039, 24.907], [-28.111, 9.039, 18.669], [-22.707, 3.837, 23.103], [-20.906, 4.878, 20.487], [-22.707, 3.837, 20.932], [-20.905, 4.878, 22.65], [-22.707, 5.918, 24.907], [-22.707, 5.919, 18.669], [-24.509, 6.958, 23.104], [-22.708, 7.999, 20.488], [-24.509, 6.958, 20.932], [-22.707, 7.998, 22.65], [-24.509, 9.039, 24.908], [-24.509, 9.04, 18.669], [-19.103, 3.838, 23.102], [-17.302, 4.879, 20.486], [-19.104, 3.838, 20.931], [-17.302, 4.878, 22.649], [-19.103, 5.918, 24.906], [-19.104, 5.918, 18.668], [-20.905, 6.958, 23.103], [-19.104, 7.999, 20.486], [-20.905, 6.958, 20.932], [-19.103, 7.999, 22.649], [-20.905, 9.039, 24.907], [-20.905, 9.038, 18.668], [-15.5, 3.839, 23.101], [-13.698, 4.879, 20.486], [-15.5, 3.839, 20.93], [-13.698, 4.879, 22.648], [-15.499, 5.919, 24.906], [-15.5, 5.92, 18.666], [-17.301, 6.959, 23.102], [-15.5, 8.0, 20.486], [-17.302, 6.959, 20.93], [-15.5, 8.0, 22.648], [-17.301, 9.04, 24.906], [-17.303, 9.041, 18.667], [-11.896, 3.838, 23.102], [-10.094, 4.879, 20.486], [-11.896, 3.839, 20.93], [-10.094, 4.878, 22.649], [-11.897, 5.919, 24.906], [-11.896, 5.919, 18.667], [-13.698, 6.96, 23.101], [-11.896, 8.0, 20.486], [-13.698, 6.96, 20.929], [-11.896, 8.0, 22.648], [-13.698, 9.04, 24.906], [-13.698, 9.04, 18.666], [-8.293, 3.838, 23.103], [-6.49, 4.878, 20.487], [-8.292, 3.838, 20.931], [-6.491, 4.878, 22.65], [-8.293, 5.918, 24.907], [-8.292, 5.919, 18.668], [-10.094, 6.959, 23.102], [-8.292, 7.999, 20.487], [-10.094, 6.959, 20.93], [-8.292, 7.999, 22.65], [-10.095, 9.04, 24.906], [-10.094, 9.04, 18.667], [-2.545, 5.138, 15.092], [-1.27, 2.569, 15.091], [0.004, 0.002, 15.093], [-5.086, 4.038, 15.093], [-3.816, 1.467, 15.094], [-8.906, 5.504, 15.094], [-7.634, 2.937, 15.092], [-6.36, 0.368, 15.092], [-11.446, 4.403, 15.092], [-10.175, 1.83, 15.094], [-15.26, 5.874, 15.096], [-13.992, 3.309, 15.094], [-12.72, 0.737, 15.091], [-17.804, 4.773, 15.091], [-16.53, 2.199, 15.092], [-20.347, 3.676, 15.094], [-19.078, 1.106, 15.092], [-1.908, 0.734, 13.057], [-0.636, 4.406, 13.057], [-20.986, 1.836, 13.057], [-4.452, 5.874, 13.057], [-3.18, 3.304, 13.057], [-8.267, 1.102, 13.057], [-6.995, 4.773, 13.057], [-5.723, 2.203, 13.057], [-10.811, 0.0, 13.057], [-9.539, 3.672, 13.057], [-14.627, 1.469, 13.057], [-13.355, 5.14, 13.057], [-12.083, 2.57, 13.057], [-17.17, 0.367, 13.057], [-15.898, 4.039, 13.057], [-19.714, 5.507, 13.057], [-18.442, 2.937, 13.057], [-1.272, 2.57, 11.021], [0.0, 0.0, 11.021], [-20.35, 3.672, 11.021], [-3.816, 1.469, 11.021], [-2.544, 5.14, 11.021], [-7.631, 2.937, 11.021], [-6.359, 0.367, 11.021], [-5.088, 4.039, 11.021], [-10.175, 1.836, 11.021], [-8.903, 5.507, 11.021], [-13.991, 3.304, 11.021], [-12.719, 0.734, 11.021], [-11.447, 4.406, 11.021], [-16.534, 2.203, 11.021], [-15.262, 5.874, 11.021], [-19.078, 1.102, 11.021], [-17.806, 4.773, 11.021], [-0.636, 4.406, 8.987], [-20.986, 1.836, 8.987], [-19.714, 5.507, 8.987], [-3.18, 3.304, 8.987], [-1.908, 0.734, 8.987], [-6.995, 4.773, 8.987], [-5.723, 2.203, 8.987], [-4.452, 5.874, 8.987], [-9.539, 3.672, 8.987], [-8.267, 1.102, 8.987], [-13.355, 5.14, 8.987], [-12.083, 2.57, 8.987], [-10.811, 0.0, 8.987], [-15.898, 4.039, 8.987], [-14.627, 1.469, 8.987], [-18.442, 2.937, 8.987], [-17.17, 0.367, 8.987], [0.0, 0.0, 6.955], [-20.35, 3.672, 6.955], [-19.078, 1.102, 6.955], [-2.544, 5.14, 6.955], [-1.272, 2.57, 6.955], [-6.359, 0.367, 6.955], [-5.088, 4.039, 6.955], [-3.816, 1.469, 6.955], [-8.903, 5.507, 6.955], [-7.631, 2.937, 6.955], [-12.719, 0.734, 6.955], [-11.447, 4.406, 6.955], [-10.175, 1.836, 6.955], [-15.262, 5.874, 6.955], [-13.991, 3.304, 6.955], [-17.806, 4.773, 6.955], [-16.534, 2.203, 6.955]]}}, {"contact_thickness": "6 planes", "contact_strains": [0.03, -0.0311], "area_A2": 134.96, "weight": 0.5, "values": {"electron_barrier_eV": 0.225, "hole_barrier_eV": 2.656, "work_function_of_slab_underside_eV": 4.348, "vacuum_level_change_on_adding_sheet_eV": 0.415, "rigid_work_of_separation_J_per_m2": 0.253, "spacing_between_outer_planes_A": 3.546}, "largest_force_eV_per_A": 0.006, "structure_from_learned_potential": {"cell_A": [[0.0, 6.242, 0.0], [-21.622, 0.0, 0.0], [0.0, 0.0, 33.825]], "symbols": ["Zr", "Zr", "N", "N", "Cl", "Cl", "Zr", "Zr", "N", "N", "Cl", "Cl", "Zr", "Zr", "N", "N", "Cl", "Cl", "Zr", "Zr", "N", "N", "Cl", "Cl", "Zr", "Zr", "N", "N", "Cl", "Cl", "Zr", "Zr", "N", "N", "Cl", "Cl", "Zr", "Zr", "N", "N", "Cl", "Cl", "Zr", "Zr", "N", "N", "Cl", "Cl", "Zr", "Zr", "N", "N", "Cl", "Cl", "Zr", "Zr", "N", "N", "Cl", "Cl", "Zr", "Zr", "N", "N", "Cl", "Cl", "Zr", "Zr", "N", "N", "Cl", "Cl", "Al", "Al", "Al", "Al", "Al", "Al", "Al", "Al", "Al", "Al", "Al", "Al", "Al", "Al", "Al", "Al", "Al", "Al", "Al", "Al", "Al", "Al", "Al", "Al", "Al", "Al", "Al", "Al", "Al", "Al", "Al", "Al", "Al", "Al", "Al", "Al", "Al", "Al", "Al", "Al", "Al", "Al", "Al", "Al", "Al", "Al", "Al", "Al", "Al", "Al", "Al", "Al", "Al", "Al", "Al", "Al", "Al", "Al", "Al", "Al", "Al", "Al", "Al", "Al", "Al", "Al", "Al", "Al", "Al", "Al", "Al", "Al", "Al", "Al", "Al", "Al", "Al", "Al", "Al", "Al", "Al", "Al", "Al", "Al", "Al", "Al", "Al", "Al", "Al", "Al", "Al", "Al", "Al", "Al", "Al", "Al", "Al", "Al", "Al", "Al", "Al", "Al"], "positions_A": [[-26.314, 3.839, 25.027], [-24.514, 4.878, 22.413], [-26.314, 3.837, 22.842], [-24.512, 4.878, 24.565], [-26.318, 5.918, 26.825], [-26.315, 5.92, 20.57], [-28.115, 6.96, 25.026], [-26.314, 7.999, 22.413], [-28.117, 6.959, 22.841], [-26.314, 7.998, 24.565], [-28.12, 9.039, 26.825], [-28.115, 9.039, 20.565], [-22.71, 3.839, 25.025], [-20.91, 4.879, 22.412], [-22.71, 3.838, 22.841], [-20.908, 4.878, 24.564], [-22.712, 5.918, 26.825], [-22.713, 5.921, 20.564], [-24.512, 6.96, 25.026], [-22.712, 8.0, 22.413], [-24.512, 6.958, 22.842], [-22.71, 7.999, 24.564], [-24.515, 9.039, 26.825], [-24.515, 9.042, 20.568], [-19.105, 3.84, 25.024], [-17.308, 4.88, 22.409], [-19.107, 3.838, 22.839], [-17.304, 4.879, 24.561], [-19.107, 5.919, 26.823], [-19.112, 5.918, 20.564], [-20.908, 6.96, 25.024], [-19.109, 7.999, 22.411], [-20.909, 6.959, 22.841], [-19.106, 7.999, 24.562], [-20.909, 9.039, 26.824], [-20.91, 9.037, 20.564], [-15.502, 3.842, 25.021], [-13.701, 4.882, 22.407], [-15.502, 3.841, 22.835], [-13.701, 4.881, 24.559], [-15.504, 5.921, 26.821], [-15.503, 5.923, 20.551], [-17.303, 6.961, 25.022], [-15.505, 8.002, 22.407], [-17.304, 6.96, 22.836], [-15.503, 8.002, 24.559], [-17.305, 9.041, 26.822], [-17.308, 9.041, 20.562], [-11.899, 3.841, 25.022], [-10.097, 4.88, 22.41], [-11.899, 3.84, 22.836], [-10.098, 4.879, 24.562], [-11.904, 5.92, 26.822], [-11.896, 5.925, 20.559], [-13.701, 6.962, 25.021], [-11.899, 8.001, 22.408], [-13.701, 6.962, 22.835], [-11.9, 8.001, 24.56], [-13.704, 9.042, 26.821], [-13.701, 9.047, 20.556], [-8.296, 3.84, 25.024], [-6.493, 4.879, 22.412], [-8.296, 3.839, 22.84], [-6.494, 4.878, 24.564], [-8.301, 5.919, 26.824], [-8.296, 5.92, 20.56], [-10.097, 6.961, 25.023], [-8.295, 8.001, 22.412], [-10.097, 6.96, 22.838], [-8.296, 8.0, 24.563], [-10.103, 9.04, 26.823], [-10.094, 9.044, 20.561], [-2.537, 5.14, 17.15], [-1.263, 2.57, 17.149], [0.016, 0.005, 17.164], [-5.072, 4.036, 17.156], [-3.809, 1.466, 17.157], [-8.903, 5.503, 17.171], [-7.628, 2.942, 17.159], [-6.352, 0.368, 17.149], [-11.441, 4.397, 17.15], [-10.165, 1.824, 17.166], [-15.254, 5.873, 17.172], [-13.987, 3.308, 17.171], [-12.715, 0.735, 17.152], [-17.8, 4.774, 17.146], [-16.522, 2.199, 17.161], [-20.339, 3.68, 17.168], [-19.072, 1.109, 17.153], [-1.908, 0.734, 15.118], [-0.636, 4.406, 15.118], [-20.986, 1.836, 15.118], [-4.452, 5.874, 15.118], [-3.18, 3.304, 15.118], [-8.267, 1.102, 15.118], [-6.995, 4.773, 15.118], [-5.723, 2.203, 15.118], [-10.811, 0.0, 15.118], [-9.539, 3.672, 15.118], [-14.627, 1.469, 15.118], [-13.355, 5.14, 15.118], [-12.083, 2.57, 15.118], [-17.17, 0.367, 15.118], [-15.898, 4.039, 15.118], [-19.714, 5.507, 15.118], [-18.442, 2.937, 15.118], [-1.272, 2.57, 13.098], [0.0, 0.0, 13.098], [-20.35, 3.672, 13.098], [-3.816, 1.469, 13.098], [-2.544, 5.14, 13.098], [-7.631, 2.937, 13.098], [-6.359, 0.367, 13.098], [-5.088, 4.039, 13.098], [-10.175, 1.836, 13.098], [-8.903, 5.507, 13.098], [-13.991, 3.304, 13.098], [-12.719, 0.734, 13.098], [-11.447, 4.406, 13.098], [-16.534, 2.203, 13.098], [-15.262, 5.874, 13.098], [-19.078, 1.102, 13.098], [-17.806, 4.773, 13.098], [-0.636, 4.406, 11.062], [-20.986, 1.836, 11.062], [-19.714, 5.507, 11.062], [-3.18, 3.304, 11.062], [-1.908, 0.734, 11.062], [-6.995, 4.773, 11.062], [-5.723, 2.203, 11.062], [-4.452, 5.874, 11.062], [-9.539, 3.672, 11.062], [-8.267, 1.102, 11.062], [-13.355, 5.14, 11.062], [-12.083, 2.57, 11.062], [-10.811, 0.0, 11.062], [-15.898, 4.039, 11.062], [-14.627, 1.469, 11.062], [-18.442, 2.937, 11.062], [-17.17, 0.367, 11.062], [0.0, 0.0, 9.038], [-20.35, 3.672, 9.038], [-19.078, 1.102, 9.038], [-2.544, 5.14, 9.038], [-1.272, 2.57, 9.038], [-6.359, 0.367, 9.038], [-5.088, 4.039, 9.038], [-3.816, 1.469, 9.038], [-8.903, 5.507, 9.038], [-7.631, 2.937, 9.038], [-12.719, 0.734, 9.038], [-11.447, 4.406, 9.038], [-10.175, 1.836, 9.038], [-15.262, 5.874, 9.038], [-13.991, 3.304, 9.038], [-17.806, 4.773, 9.038], [-16.534, 2.203, 9.038], [-20.986, 1.836, 7.0], [-19.714, 5.507, 7.0], [-18.442, 2.937, 7.0], [-1.908, 0.734, 7.0], [-0.636, 4.406, 7.0], [-5.723, 2.203, 7.0], [-4.452, 5.874, 7.0], [-3.18, 3.304, 7.0], [-8.267, 1.102, 7.0], [-6.995, 4.773, 7.0], [-12.083, 2.57, 7.0], [-10.811, 0.0, 7.0], [-9.539, 3.672, 7.0], [-14.627, 1.469, 7.0], [-13.355, 5.14, 7.0], [-17.17, 0.367, 7.0], [-15.898, 4.039, 7.0]]}, "structure_after_dft": {"cell_A": [[0.0, 6.242, 0.0], [-21.622, 0.0, 0.0], [0.0, 0.0, 33.825]], "symbols": ["Zr", "Zr", "N", "N", "Cl", "Cl", "Zr", "Zr", "N", "N", "Cl", "Cl", "Zr", "Zr", "N", "N", "Cl", "Cl", "Zr", "Zr", "N", "N", "Cl", "Cl", "Zr", "Zr", "N", "N", "Cl", "Cl", "Zr", "Zr", "N", "N", "Cl", "Cl", "Zr", "Zr", "N", "N", "Cl", "Cl", "Zr", "Zr", "N", "N", "Cl", "Cl", "Zr", "Zr", "N", "N", "Cl", "Cl", "Zr", "Zr", "N", "N", "Cl", "Cl", "Zr", "Zr", "N", "N", "Cl", "Cl", "Zr", "Zr", "N", "N", "Cl", "Cl", "Al", "Al", "Al", "Al", "Al", "Al", "Al", "Al", "Al", "Al", "Al", "Al", "Al", "Al", "Al", "Al", "Al", "Al", "Al", "Al", "Al", "Al", "Al", "Al", "Al", "Al", "Al", "Al", "Al", "Al", "Al", "Al", "Al", "Al", "Al", "Al", "Al", "Al", "Al", "Al", "Al", "Al", "Al", "Al", "Al", "Al", "Al", "Al", "Al", "Al", "Al", "Al", "Al", "Al", "Al", "Al", "Al", "Al", "Al", "Al", "Al", "Al", "Al", "Al", "Al", "Al", "Al", "Al", "Al", "Al", "Al", "Al", "Al", "Al", "Al", "Al", "Al", "Al", "Al", "Al", "Al", "Al", "Al", "Al", "Al", "Al", "Al", "Al", "Al", "Al", "Al", "Al", "Al", "Al", "Al", "Al", "Al", "Al", "Al", "Al", "Al", "Al"], "positions_A": [[-26.311, 3.837, 25.08], [-24.51, 4.877, 22.465], [-26.311, 3.837, 22.908], [-24.509, 4.877, 24.628], [-26.311, 5.918, 26.884], [-26.31, 5.918, 20.644], [-28.113, 6.958, 25.08], [-26.311, 7.998, 22.465], [-28.113, 6.958, 22.907], [-26.311, 7.998, 24.627], [-28.113, 9.039, 26.884], [-28.111, 9.038, 20.644], [-22.707, 3.837, 25.08], [-20.906, 4.878, 22.465], [-22.708, 3.837, 22.908], [-20.906, 4.878, 24.627], [-22.707, 5.918, 26.884], [-22.708, 5.918, 20.644], [-24.509, 6.958, 25.08], [-22.708, 7.998, 22.465], [-24.509, 6.958, 22.908], [-22.707, 7.998, 24.627], [-24.509, 9.039, 26.884], [-24.51, 9.04, 20.644], [-19.104, 3.838, 25.079], [-17.303, 4.878, 22.464], [-19.104, 3.837, 22.907], [-17.302, 4.878, 24.626], [-19.103, 5.918, 26.883], [-19.105, 5.918, 20.643], [-20.906, 6.958, 25.08], [-19.104, 7.998, 22.464], [-20.906, 6.958, 22.907], [-19.104, 7.998, 24.626], [-20.905, 9.039, 26.884], [-20.906, 9.038, 20.644], [-15.5, 3.839, 25.078], [-13.698, 4.879, 22.463], [-15.5, 3.839, 22.905], [-13.698, 4.879, 24.625], [-15.5, 5.919, 26.882], [-15.501, 5.919, 20.641], [-17.302, 6.959, 25.078], [-15.501, 8.0, 22.464], [-17.302, 6.959, 22.906], [-15.5, 8.0, 24.625], [-17.301, 9.04, 26.883], [-17.303, 9.04, 20.642], [-11.896, 3.838, 25.078], [-10.094, 4.879, 22.464], [-11.896, 3.838, 22.906], [-10.095, 4.878, 24.626], [-11.897, 5.919, 26.882], [-11.896, 5.919, 20.642], [-13.698, 6.96, 25.078], [-11.896, 7.999, 22.463], [-13.698, 6.96, 22.905], [-11.896, 7.999, 24.625], [-13.698, 9.04, 26.882], [-13.698, 9.04, 20.641], [-8.293, 3.838, 25.079], [-6.49, 4.878, 22.465], [-8.292, 3.838, 22.907], [-6.491, 4.878, 24.627], [-8.293, 5.918, 26.883], [-8.292, 5.919, 20.643], [-10.094, 6.959, 25.078], [-8.292, 7.999, 22.464], [-10.094, 6.959, 22.906], [-8.293, 7.999, 24.626], [-10.095, 9.04, 26.883], [-10.094, 9.04, 20.642], [-2.544, 5.138, 17.095], [-1.269, 2.569, 17.095], [0.004, 0.002, 17.097], [-5.087, 4.038, 17.096], [-3.816, 1.467, 17.097], [-8.906, 5.504, 17.099], [-7.635, 2.938, 17.096], [-6.361, 0.369, 17.094], [-11.446, 4.402, 17.094], [-10.174, 1.828, 17.098], [-15.259, 5.873, 17.102], [-13.992, 3.31, 17.099], [-12.721, 0.738, 17.094], [-17.803, 4.772, 17.093], [-16.529, 2.198, 17.096], [-20.347, 3.677, 17.098], [-19.077, 1.107, 17.095], [-1.908, 0.734, 15.056], [-0.636, 4.406, 15.056], [-20.986, 1.836, 15.056], [-4.452, 5.874, 15.056], [-3.18, 3.304, 15.056], [-8.267, 1.102, 15.056], [-6.995, 4.773, 15.056], [-5.723, 2.203, 15.056], [-10.811, 0.0, 15.056], [-9.539, 3.672, 15.056], [-14.627, 1.469, 15.056], [-13.355, 5.14, 15.056], [-12.083, 2.57, 15.056], [-17.17, 0.367, 15.056], [-15.898, 4.039, 15.056], [-19.714, 5.507, 15.056], [-18.442, 2.937, 15.056], [-1.272, 2.57, 13.034], [0.0, 0.0, 13.034], [-20.35, 3.672, 13.034], [-3.816, 1.469, 13.034], [-2.544, 5.14, 13.034], [-7.631, 2.937, 13.034], [-6.359, 0.367, 13.034], [-5.088, 4.039, 13.034], [-10.175, 1.836, 13.034], [-8.903, 5.507, 13.034], [-13.991, 3.304, 13.034], [-12.719, 0.734, 13.034], [-11.447, 4.406, 13.034], [-16.534, 2.203, 13.034], [-15.262, 5.874, 13.034], [-19.078, 1.102, 13.034], [-17.806, 4.773, 13.034], [-0.636, 4.406, 11.022], [-20.986, 1.836, 11.022], [-19.714, 5.507, 11.022], [-3.18, 3.304, 11.022], [-1.908, 0.734, 11.022], [-6.995, 4.773, 11.022], [-5.723, 2.203, 11.022], [-4.452, 5.874, 11.022], [-9.539, 3.672, 11.022], [-8.267, 1.102, 11.022], [-13.355, 5.14, 11.022], [-12.083, 2.57, 11.022], [-10.811, 0.0, 11.022], [-15.898, 4.039, 11.022], [-14.627, 1.469, 11.022], [-18.442, 2.937, 11.022], [-17.17, 0.367, 11.022], [0.0, 0.0, 9.003], [-20.35, 3.672, 9.003], [-19.078, 1.102, 9.003], [-2.544, 5.14, 9.003], [-1.272, 2.57, 9.003], [-6.359, 0.367, 9.003], [-5.088, 4.039, 9.003], [-3.816, 1.469, 9.003], [-8.903, 5.507, 9.003], [-7.631, 2.937, 9.003], [-12.719, 0.734, 9.003], [-11.447, 4.406, 9.003], [-10.175, 1.836, 9.003], [-15.262, 5.874, 9.003], [-13.991, 3.304, 9.003], [-17.806, 4.773, 9.003], [-16.534, 2.203, 9.003], [-20.986, 1.836, 6.968], [-19.714, 5.507, 6.968], [-18.442, 2.937, 6.968], [-1.908, 0.734, 6.968], [-0.636, 4.406, 6.968], [-5.723, 2.203, 6.968], [-4.452, 5.874, 6.968], [-3.18, 3.304, 6.968], [-8.267, 1.102, 6.968], [-6.995, 4.773, 6.968], [-12.083, 2.57, 6.968], [-10.811, 0.0, 6.968], [-9.539, 3.672, 6.968], [-14.627, 1.469, 6.968], [-13.355, 5.14, 6.968], [-17.17, 0.367, 6.968], [-15.898, 4.039, 6.968]]}}], "notes_on_the_results": {"notes": ["in the slab's own method the sheet's conduction edge lies at −0.03 eV from the Fermi level, so with 0.1 eV of smearing electrons enter that band and hold the Fermi level there; the electron barrier uses HSE06's edge with its spin–orbit shift, which lies at +0.26 eV from that one"]}, "run_times": ["starting structure from the learned potential PET-MAD, 2 runs (157 to 174 atoms): 66 to 73 s each on 16 vCPUs (AMD EPYC, Intel Xeon).", "r²SCAN+rVV10 relaxation in our DFT code, 2 runs (157 to 174 atoms): 534 to 1,026 s each on 60 vCPUs (AMD EPYC, Intel Xeon).", "r²SCAN+rVV10 single point in our DFT code, 2 runs (157 to 174 atoms): 137 to 181 s each on 60 vCPUs (AMD EPYC).", "r²SCAN+rVV10 single points on the whole and its two parts in our DFT code, 2 runs (157 to 174 atoms): 166 to 241 s each on 60 vCPUs (AMD EPYC)."]}